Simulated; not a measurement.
{"formula": "NaLiPdSe2", "space_group": "Cmc2_1", "property": "band gap", "method": {"name": "HSE06, without phonons or spin–orbit coupling, but for the values that name the coupling", "program": "dft", "known_error": "In our tests on nine compounds of Pd, Pt or Ir without moments, none an oxide, fluoride or chloride, HSE06 missed the measured gap by 0.3 eV on average, either way."}, "notes": ["HSE06's band edges were sought on its k-mesh, at points where the ground state's bands lie at or near their edges, and where its own levels pointed to a narrower gap. So a place that symmetry doesn't fix is usually taken from those bands, and is only rough.", "Coordinates of k are in the reciprocal axes of the conventional cell."], "structure": {"cell": {"a": 3.705, "b": 10.643, "c": 10.321}, "sites": [["Na", "4a", 0, 0.1745, 0], ["Li", "4a", 0, 0.433, 0.2254], ["Pd", "4a", 0, 0.1418, 0.3357], ["Se", "4a", 0, 0.2545, 0.7151], ["Se", "4a", 0, 0.4584, 0.9576]], "relaxed_in": "r²SCAN", "starting_structure": "a calculated one, made by putting other elements into a structure from the Materials Project or the Crystallography Open Database and relaxing it with the learned potential PET-OMat"}, "values": {"band_gap_eV": 1.49, "gap_type": "indirect", "valence_top_at": "zone-boundary point k = (0, 1, 0)", "conduction_bottom_at": "near k = (0.25, 0.39, 0)", "least_direct_gap_eV": 2.08, "least_direct_gap_at": "near k = (0.21, 0.55, 0.02)", "band_gap_with_spin_orbit_eV": 1.48}, "ground_state": {"method": "r²SCAN", "program": "dft", "energy_above_hull_meV_per_atom": 29, "band_gap_eV": 0.88, "magnetic_order": "none"}, "notes_on_the_results": {"notes": ["The gap with spin–orbit coupling is HSE06's, less the 0.01 eV that the coupling takes from the gap in r²SCAN on this structure."]}, "run_times": {"this_property": ["HSE06 single point with band energies (10 atoms, 96 k-points, bands at 3 k-points): 35 s on 16 vCPUs (AMD EPYC).", "r²SCAN+SOC single point with band energies (10 atoms, 80 k-points, with a search for the band edges over many further k-points): 39 s on 16 vCPUs (Intel Xeon).", "Together these used 20 vCPU-minutes.", "Of these, the runs added for a study of the band edges with spin–orbit coupling (methods run: r²SCAN+SOC) used 10 vCPU-minutes.", "A calculation may also rest on runs that weren't added for it."]}}